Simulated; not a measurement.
{"formula": "Ag2Nb(S2)(P2S6)", "space_group": "Pnma", "property": "the gap in a hybrid made for molecules, with unscreened exchange at long range", "method": {"name": "a long-range corrected hybrid, starting from the crystal as relaxed in r²SCAN", "program": "dft", "settings": {"hybrid": "CAM-B3LYP"}, "run_in": "CAM-B3LYP", "as_run": ["The DFT code calculated the crystal as relaxed in r²SCAN, with no atom moved, in CAM-B3LYP, which has 19% exact exchange at short range and 65% at long range, with parameters fitted to molecules."], "in_general": "CAM-B3LYP (Yanai et al., 2004) and LC-ωPBE (Vydrov and Scuseria, 2006) lack a crystal's screening. Spin–orbit coupling and zero-point motion are left out. Allowing for those, in our tests CAM-B3LYP's gaps were 1 to 3 eV too wide in semiconductors and main-group oxides, and LC-ωPBE's 4 to 5, reaching 5 and 7 with partly filled d shells. CAM-B3LYP was within about 1 eV in alkali halides and alkaline-earth fluorides. The DFT code gives the levels and the moments. Our own scripts find the band edges, taking levels between the k-mesh's points from a like hybrid of shorter range."}, "notes": ["The DFT code calculated the crystal as relaxed in r²SCAN, with no atom moved, in CAM-B3LYP, which has 19% exact exchange at short range and 65% at long range, with parameters fitted to molecules."], "structure": {"cell": {"a": 12.395, "b": 26.633, "c": 6.813}, "sites": [["Ag", "8d", 0.0819, 0.0552, -0.0039], ["Ag", "8d", 0.1559, 0.0395, 0.5436], ["Nb", "8d", 0.1385, 0.696, 0.9753], ["P", "8d", 0.1128, 0.6064, 0.3172], ["P", "8d", 0.1646, 0.6073, 0.6352], ["S", "4c", 0.0268, 0.25, 0.049], ["S", "4c", 0.1963, 0.25, 0.5051], ["S", "4c", 0.2911, 0.25, 0.7453], ["S", "4c", 0.4335, 0.25, 0.2084], ["S", "8d", 0.0136, 0.6644, 0.2591], ["S", "8d", 0.0284, 0.6215, 0.7892], ["S", "8d", 0.0373, 0.538, 0.2902], ["S", "8d", 0.2469, 0.541, 0.6813], ["S", "8d", 0.2373, 0.166, 0.1872], ["S", "8d", 0.2475, 0.6206, 0.1576]], "relaxed_in": "r²SCAN", "starting_structure": "a measured one from the Crystallography Open Database"}, "values": {"band_gap_by_CAM-B3LYP_in_eV": 5.59}, "notes_on_the_results": {"notes": ["Band gap (CAM-B3LYP): 5.59 eV, indirect, from Γ to a point near k = (0, 0, 0.17). At their nearest, the two edges' k-points lie 0.15 Å⁻¹ apart. The least direct gap is 5.63 eV, at Γ. r²SCAN's own gap is 1.91 eV, and its least direct gap is 1.94 eV. Here k is in the reciprocal axes of the conventional cell."]}, "run_times": {"this_calculation": ["CAM-B3LYP single point (104 atoms, 4 k-points): 20 min on 32 vCPUs (Intel Xeon).", "The DFT code, double-range-separated hybrid single point with band energies (104 atoms, 4 k-points, bands at 1 k-point): 2.4 h on 32 vCPUs (Intel Xeon).", "Together these used 89 vCPU-hours."]}}